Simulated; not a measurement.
{"formula": "K2PdCl6", "space_group": "Fm-3m", "property": "relaxed structure and formation energy", "method": {"name": "r²SCAN", "program": "dft", "known_error": "On oxides and halides in our tests, it missed measured formation enthalpies by 0.07 eV per atom and volumes by 1% on average. Its competing phases and elements may have used one too. Put on one zero, their energies agreed within 0.13 meV per atom in nine of ten, but about one magnetic run in fifty ended in another state."}, "notes": ["A learned potential took the relaxation's first steps, and DFT finished it. No distortion of lower symmetry was looked for, except any that an order of spins or orbitals brings, so the crystal may be unstable against one.", "The hull is built from a list of measured and predicted phases of these elements, in the same method. Most of those were relaxed by a learned potential and then loosely by DFT, which in a few left the potential's cell as it was.", "In our tests the cohesive energies of 22 transition metals missed by 0.4 eV per atom on average, and a compound carries its elements' errors in proportion.", "The formation energy is relative to bcc K, fcc Pd (ferromagnetic in r²SCAN, unlike the real metal; the moments lower it by about 10 meV per atom) and Cl₂ molecules.", "Our list of phases has no other structure of this formula, so none was compared.", "In our tests on compounds of Rh, Ir, Pd, Pt or Au with oxygen or a halogen, the gap in r²SCAN was typically 30 to 50% narrower than HSE06's, which may itself be too wide."], "values": {"formation_energy_eV_per_atom": -1.398, "energy_above_hull_meV_per_atom": 0, "cohesive_energy_eV_per_atom": 2.91, "band_gap_eV": 1.33, "gap_is_direct": false, "least_direct_gap_eV": 1.35, "density_g_per_cm3": 2.84, "volume_Å3_per_atom": 25.81, "magnetic_order": "none", "dimensions_of_bonding": 3, "is_polar": false, "nearest_neighbours_Å": {"Pd–Cl": 2.33, "K–Cl": 3.45}, "neighbours": {"K": "12 Cl at 3.45 Å [KCl₁₂ cuboctahedron]", "Pd": "6 Cl at 2.33 Å [PdCl₆ octahedron]", "Cl": "1 Pd at 2.33 Å and 4 K at 3.45 Å"}, "lowest_mixture_of_other_formulas": [{"formula": "K2PdCl4", "space_group": "P4/mmm", "share_of_atoms": 0.467, "formation_energy_eV_per_atom": -1.623, "structure_is_from": "the Materials Project"}, {"formula": "KCl3", "space_group": "Pnma", "share_of_atoms": 0.356, "formation_energy_eV_per_atom": -1.2, "structure_is_from": "our own calculations"}, {"formula": "PdCl3", "space_group": "C2/c", "share_of_atoms": 0.178, "formation_energy_eV_per_atom": -0.596, "structure_is_by_analogy": true}], "energy_above_that_mixture_meV_per_atom": -108}, "measured": ["Measured at 120 K: a = 9.637 Å (Acta Crystallographica B 44, 580, 1988; COD 2107185). The relaxed volume is 3.8% larger. In the measured cell, the relaxed fractional coordinates put every atom within 0.02 Å of its measured place.", "Measured: formation enthalpy -1188 kJ/mol, or -1.368 eV/atom (298.15 K).", "Measured: formation enthalpy -1187 kJ/mol, or -1.367 eV/atom (single crystal, 298 K).", "Measured: formation enthalpy -1187 kJ/mol (single crystal, 298 K).", "Measured: volume 24.86 Å³/atom (diffraction)."], "structure": {"cell": {"a": 9.758}, "sites": [["K", "8c", 0.25, 0.25, 0.25], ["Pd", "4a", 0, 0, 0], ["Cl", "24e", 0.2385, 0, 0]], "relaxed_in": "r²SCAN", "before_relaxation": {"source": "a measured one from the Crystallography Open Database", "space_group": "Fm-3m", "cell": {"a": 9.637}, "sites": [["K", "8c", 0.25, 0.25, 0.25], ["Pd", "4a", 0, 0, 0], ["Cl", "24e", 0.2396, 0, 0]]}}, "notes_on_the_results": {"notes": ["The relaxed crystal is itself among the listed phases, one from the Materials Project, and the Materials Project or the COD lists a sample in its space group.", "No moments survive from a start with parallel spins.", "The band gap is indirect, from Γ to X. The least direct gap lies at X."]}, "run_times": {"relaxation_and_ground_state": ["r²SCAN single point, 2 runs (9 atoms): 9 s (4×4×4 k-mesh, spin-polarised) and 9 s (6×6×6 k-mesh) on 4 vCPUs (AMD EPYC).", "r²SCAN relaxation (9 atoms, 4×4×4 k-mesh, 4 steps): 8 s on 4 vCPUs (AMD EPYC).", "r²SCAN single point with band energies, 2 runs (9 atoms, 4×4×4 k-mesh): 7 s (bands at 5 k-points) and 9 s (bands at 20 k-points) on 4 vCPUs (AMD EPYC).", "Together these used 2.8 vCPU-minutes."]}}